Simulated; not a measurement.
{"formula": "LaAg", "space_group": "Pm-3m", "property": "relaxed structure and ground state", "method": {"name": "MS2", "program": "VASP 6.6.1", "in_general": "The crystal is relaxed with density functional theory in VASP, a plane-wave PAW code, using MS2, a meta-GGA functional, with spin. DFT starts from a learned potential's guess (PET-MAD or PET-OMat) where that lies near the starting structure, and from the starting structure too where the guess goes far. A few collinear magnetic orders are tried wherever a moment survives, and the relaxation keeps the starting symmetry unless such an order lowers it. All this is at 0 K, for perfectly ordered crystals, without zero-point energy, spin–orbit coupling, a Hubbard U or long-range dispersion forces. VASP gives the energies, forces and stresses, and our own optimiser moves the atoms and the cell, with the stress corrected for the finite cutoff. In our tests, runs on one structure settled in states up to 0.17 eV per atom apart, and volumes were up to 8% too small."}, "values": {"volume_Å3_per_atom": 27.01, "density_g_per_cm3": 7.59, "formation_energy_eV_per_atom": -0.216, "band_gap_eV": 0.0, "magnetic_order": "none"}, "structure": {"cell": {"a": 3.78}, "sites": [["La", "1a", 0, 0, 0], ["Ag", "1b", 0.5, 0.5, 0.5]], "relaxed_in": "MS2", "starting_structure": "a calculated one from the Materials Project", "before_relaxation": {"space_group": "Pm-3m", "cell": {"a": 3.811}, "sites": [["La", "1a", 0, 0, 0], ["Ag", "1b", 0.5, 0.5, 0.5]]}}, "notes_on_the_results": {"notes": ["Relaxed LaAg: space group Pm-3m, 2 atoms in the primitive cell, 27.01 Å³ per atom, 7.59 g/cm³", "Neighbours: La has 8 Ag at 3.27 Å and 6 La at 3.78 Å. Ag has 8 La at 3.27 Å and 6 Ag at 3.78 Å.", "Formation energy: −0.216 eV per atom, from double hcp La (space group P6_3/mmc) and fcc Ag (space group Fm-3m).", "Magnetism: no moments. No lower state came from starting with parallel spins.", "Band gap (MS2): none, so it is a metal. The density of states at the Fermi level, averaged over about 0.1 eV, is 0.96 per eV per atom."]}, "run_times": {"this_calculation": ["The learned potential PET-MAD, first guess at the structure, which DFT may not use (2 atoms): 10 s on 4 vCPUs (AMD EPYC).", "VASP, MS2 single point, 3 runs (2 atoms, light settings): from 31 s (686 k-points) to 45 s (686 k-points, spin-polarised) on 4 vCPUs, summing to 1.8 min.", "The learned potential PET-OMat, finite-difference Hessian to precondition DFT's relaxation, 2 runs (2 atoms): 10 to 11 s each on 4 vCPUs (AMD EPYC).", "VASP, MS2 relaxation, 2 runs (2 atoms, 3 steps): 99 s (864 k-points) and 2.1 min (2,048 k-points) on 4 vCPUs (Intel Xeon).", "VASP, MS2 single point with band energies (2 atoms, 864 k-points, bands at 85 k-points): 62 s on 4 vCPUs (Intel Xeon).", "Together these used 29 vCPU-minutes."]}}